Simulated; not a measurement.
{"title": "Diffusion of Si through Hf, by vacancies", "series": ["Guests in Hf, on the host's site", "Si in elemental metals, on the host's site"], "method": "Plane-wave PAW DFT in our DFT code, in a neutral periodic cell of the ideal crystal, of fixed size, at 0 K, with no zero-point energy or spin–orbit coupling. The learned potential PET-MAD-S 1.6 proposed starting structures, and gives none of the values. r²SCAN relaxed them with quicker settings: a 2×2×2 k-mesh, a smearing of 0.2 eV, coarser grids, larger cores for a host's late metals, and plane waves that fade out around 390 eV. r²SCAN's energies are single points at those structures, on a 5×5×5 mesh (interpolated from a coarser one) with that cutoff at 390 eV and a search for lower electronic and magnetic states, and are extrapolated from a smearing of 0.1 eV to none. PBEsol, RPBE and optB86b-vdW gave single points on the coarse mesh, with spin only where r²SCAN has moments and with those structures stretched to each one's own lattice, and take r²SCAN's correction for the mesh.", "search": "The potential found 9 forms and tried 45 paths between them. r²SCAN then made 10 relaxations, screened the saddles that could matter by single points, and made 4 climbing-image elastic bands, from bent starts. No saddle's vibrations were calculated. The search allows one vacancy, within 5.7 Å of the guest, and at most one host atom on a wrong site, so it leaves out clusters of vacancies. This is diffusion through the perfect lattice, while in a real film grain boundaries are often much faster.", "definitions": "The migration barrier is the highest saddle of the lowest path found on which the guest can travel without end, over the defect's lowest form. The pair has to travel as a whole, so the vacancy must also get round the guest, or leave it and come back. A binding energy is positive where the two attract. The activation energies are the highest saddle over the lone guest on its site, with and without the cost of making the vacancy, and hold at low temperature while few guests are paired. But where a vacancy costs less than the binding energy, most guests on these sites are paired in equilibrium, so the one with equilibrium vacancies counts from the pair, and equals the migration barrier. Clusters aren't allowed for. A guest that prefers another sort of site has to pay that difference too. A removed host atom joins the host. A relaxation volume is by how much the defect would swell the crystal at a fixed shape (which the bulk modulus also assumes), and directions are on the conventional cell's three axes.", "known_errors": "Against measurements, the main method's activation energies were 7% off on average (0.23 eV, and at worst 32% too low, for Pt in Pt) for self-diffusion in 9 metals, and 6% off on average (0.22 eV, and at worst 17% too high, for Al in Zr) for 14 solutes in Ni, W, Ti and Zr. Differences between guests in one host were off by 0.28 eV, which is 74% of their mean size, and 10 of the 11 over 0.3 eV had the right sign. That misses our mark for the differences. The barrier wasn't checked apart from the other terms. In tests, a final mesh 1.6 times as dense moved 9 barriers by 0.01 eV on average (0.4% of their size, and 0.03 eV at most), and 21 vacancies' formation energies by 0.03 eV on average (1.4% of their size, and 0.13 eV at most). Cells of twice the size moved 14 barriers by 0.09 eV on average (3.0% of their size, and 0.39 eV at most), and 12 vacancies' formation energies by 0.07 eV on average (2.3% of their size, and 0.29 eV at most). VASP in our DFT code's place moved 7 barriers by 0.01 eV on average (0.3% of their size, and 0.02 eV at most), and 4 vacancies' formation energies by 0.01 eV on average (0.3% of their size, and 0.02 eV at most). The search can miss a lower path or form. Of 53 routes that a test searched again, twice as hard and with other potentials, 4 ended with a saddle or a resting form over 0.1 eV lower, and 2 with one that much higher, by up to 23% of the barrier. Binding energies are less sure in proportion. The denser mesh moved 7 of them by 0.03 eV on average (9% of their size, and 0.06 eV at most), and the larger cells moved 10 by 0.04 eV (10%, and 0.14 eV at most).", "host": {"name": "Hf", "structure": "hexagonal close-packed", "space_group": "P6_3/mmc (194)", "r²SCAN lattice constants, Å": [3.199, 3.199, 5.047], "r²SCAN bulk modulus, GPa": 110, "supercell": "96 sites, at least 12.79 Å from their images"}, "values": {"migration barrier, eV": {"r²SCAN": 1.05, "PBEsol": 1.09, "RPBE": 0.93, "optB86b-vdW": 1.0}, "vacancy's formation energy, eV": {"r²SCAN": 2.52, "PBEsol": 2.35, "RPBE": 2.24, "optB86b-vdW": 2.32}, "activation energy with equilibrium vacancies, eV": {"r²SCAN": 3.43, "PBEsol": 3.36, "RPBE": 3.06, "optB86b-vdW": 3.22}, "binding energy of the lowest pair, eV": {"r²SCAN": 0.14, "PBEsol": 0.08, "RPBE": 0.11, "optB86b-vdW": 0.1}, "activation energy at a fixed concentration of vacancies, eV": {"r²SCAN": 0.91, "PBEsol": 1.0, "RPBE": 0.81, "optB86b-vdW": 0.9}, "r²SCAN binding energy of a pair 5.54 Å apart, partly with the quicker settings, eV": -0.03, "the path's highest hop that moves the guest": {"in which": "the guest moves 3.36 Å", "its top over the lowest pair, eV": {"r²SCAN": 1.05, "PBEsol": 1.09, "RPBE": 0.93, "optB86b-vdW": 1.0}}, "directions": "That barrier is for travel within the (0 0 1) plane or any equivalent. A vacancy that goes further than 5.7 Å from the guest wasn't tried, and might open more directions at that barrier.", "migration barrier in all three dimensions (an upper bound), eV": {"r²SCAN": 1.23, "PBEsol": 1.23, "RPBE": 1.05, "optB86b-vdW": 1.14}, "agreement": "r²SCAN, PBEsol, RPBE and optB86b-vdW put the migration barrier from 0.93 to 1.09 eV, a spread of 15% of r²SCAN's value."}, "rates": {"about": "Each is log₁₀ of a rate in s⁻¹, as ν exp(−E/kT) with that functional's energy. ν is 4 THz, the frequency in a sine-shaped well of the limiting hop's r²SCAN height, length and mass. That leaves out the entropy and the number of equivalent hops, which can add two or more decades, and an error of 0.1 eV is 0.75 decades at 400 °C.", "one pair's passages over the highest saddle": {"100 °C": {"r²SCAN": -1.6, "PBEsol": -2.1, "RPBE": 0.1, "optB86b-vdW": -0.8}, "400 °C": {"r²SCAN": 4.8, "PBEsol": 4.5, "RPBE": 5.7, "optB86b-vdW": 5.1}, "800 °C": {"r²SCAN": 7.7, "PBEsol": 7.5, "RPBE": 8.3, "optB86b-vdW": 7.9}}, "one guest atom's, with equilibrium vacancies": {"100 °C": {"r²SCAN": -33.7, "PBEsol": -32.7, "RPBE": -28.7, "optB86b-vdW": -30.9}, "400 °C": {"r²SCAN": -13.1, "PBEsol": -12.5, "RPBE": -10.3, "optB86b-vdW": -11.5}, "800 °C": {"r²SCAN": -3.5, "PBEsol": -3.2, "RPBE": -1.8, "optB86b-vdW": -2.5}}}, "the lowest form, in r²SCAN": {"form": "The guest is on a site of Hf, 0.05 Å from its centre. Empty site: Hf (3.2 Å from the guest).", "guest's nearest atoms' distances, Å": {"Hf": [2.97, 3.0, 3.0, 3.0, 3.01, 3.06, 3.07, 3.11, 3.12, 3.18, 3.18]}, "guest's moment, μB": 0.0, "relaxation volume, Å³": -20.0, "atoms around the guest (x y z from it, Å)": "Hf 1.57 -0.90 -2.36; Hf -1.39 -0.97 2.47; Hf 0.15 1.69 2.47; Hf -1.53 -0.89 -2.43; Hf 0.01 1.77 -2.43; Hf 1.49 -2.66 0.16; Hf 3.06 0.04 0.15; Hf -3.11 0.02 0.06; Hf -1.57 2.70 0.06; Hf 1.62 2.74 0.02; Hf -1.57 -2.77 0.02"}, "the highest saddle, in r²SCAN": {"on a hop in which": "the guest moves 3.36 Å", "guest's nearest atoms' distances, Å": {"Hf": [2.7, 2.85, 2.85, 2.88, 3.28, 3.28, 3.29, 3.29]}, "guest's moment, μB": 0.0, "relaxation volume, Å³": -13.8, "atoms around the guest (x y z from it, Å)": "Hf 0.01 2.70 0.00; Hf 0.01 -1.26 2.55; Hf 0.01 -1.26 -2.55; Hf 0.01 -2.88 0.00; Hf -1.60 1.55 2.41; Hf -1.60 1.55 -2.41; Hf 1.62 1.55 2.41; Hf 1.62 1.55 -2.41"}, "path": {"about": "Energies here are r²SCAN's with the quicker settings, over form A, which is the lowest with the final ones. These hops can be repeated without end, and each round advances the guest by 2.77 Å along [1 2 0] on average.", "forms": {"A": {"energy, eV": 0.0, "form": "The guest is on a site of Hf, 0.05 Å from its centre. Empty site: Hf (3.2 Å from the guest)."}, "B": {"energy, eV": 0.01, "form": "The guest is on a site of Hf, 0.08 Å from its centre. Empty site: Hf (3.3 Å from the guest)."}}, "hops": [{"from": "A", "to": "B", "in which": "an atom of Hf moves 2.85 Å", "top, eV": 0.71}, {"from": "B", "to": "B", "in which": "the guest moves 3.36 Å", "top, eV": 1.07}, {"from": "B", "to": "B", "in which": "an atom of Hf moves 2.79 Å", "top, eV": 0.48}, {"from": "B", "to": "A", "in which": "an atom of Hf moves 2.85 Å", "top, eV": 0.71}]}, "run_times": ["r²SCAN relaxation of the perfect supercell, in our DFT code (96 atoms): 105 s on 16 vCPUs (AMD EPYC).", "r²SCAN single points at the full cutoff, on the fine mesh with a search for lower electronic states, and on the coarse mesh, in our DFT code, 7 runs (95 to 96 atoms): 789 to 3,121 s each on 32 vCPUs (AMD EPYC, Intel Xeon).", "single points in PBEsol, RPBE, optB86b-vdW, in our DFT code, 4 runs (95 to 96 atoms): 333 to 4,885 s each on 8 vCPUs (AMD EPYC, AMD EPYC 9755, Intel Xeon).", "relaxations of a reference crystal or molecule in each functional, in our DFT code, 4 runs (2 to 8 atoms): 5 to 14 s each on 8 vCPUs (AMD EPYC).", "a search for forms and paths with the learned potential PET-MAD-S 1.6, which only proposes structures (95 atoms): 422 s on 8 vCPUs (AMD EPYC).", "a stretch of the search for the lowest path, which is many r²SCAN relaxations and elastic bands, in our DFT code, 3 runs (95 atoms): 2,318 to 3,245 s each on 16 vCPUs (AMD EPYC, Intel Xeon).", "a search for single sites' forms with the learned potential PET-MAD-S 1.6, which only proposes structures, 2 runs (95 to 96 atoms): 66 to 109 s each on 4 vCPUs (AMD EPYC).", "r²SCAN relaxations of one site, in our DFT code, 2 runs (95 to 96 atoms): 364 to 851 s each on 8 vCPUs (AMD EPYC, Intel Xeon)."]}